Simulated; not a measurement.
{"formula": "BaBeBr4", "space_group": "Pnna", "property": "refractive index and optical absorption", "method": {"name": "r²SCAN+rVV10 by independent particles, moved to HSE06's gap, without excitons, local fields, phonons or spin–orbit coupling", "program": "dft", "known_error": "In our tests on 54 crystals with direct gaps over 1.2 eV, it missed the refractive index measured below the gap by 3% on average, while Abbe numbers were about a quarter too high, and absorption near the edge was often only half the measured."}, "notes": ["The onsets rest on HSE06's gap, which is too narrow in such halides, and leave out excitons, which lower a real edge and so take back part of that error. In our tests on five, that gap lay from 1.5 eV under the measured edge of absorption to 0.3 above it.", "The remaining notes are on the crystal's structure and ground state.", "The gap of a halide in r²SCAN+rVV10 is typically 25 to 35% too narrow, by our tests."], "values": {"refractive_index_at_long_wavelengths": 1.82, "electronic_permittivity": 3.32, "refractive_index_at_589_nm": 1.85, "refractive_index_at_589_nm_by_polarisation": {"along a": 1.87, "along b": 1.85, "along c": 1.84}, "birefringence_at_long_wavelengths": 0.022, "birefringence_at_589_nm": 0.024, "abbe_number": 38, "onset_of_direct_absorption_at_1_per_μm_eV": 6.15, "onset_above_band_gap_eV": 0.37, "onset_of_direct_absorption_at_10_per_μm_eV": 6.56, "direct_absorption_at_589_nm_per_μm": 0, "efficiency_of_an_ideal_solar_cell_0.5_μm_thick_by_direct_absorption_percent": 0.0}, "structure": {"cell": {"a": 7.345, "b": 10.034, "c": 9.858}, "sites": [["Ba", "4d", 0.1753, 0.25, 0.25], ["Be", "4c", 0.25, 0, 0.6786], ["Br", "8e", 0.0144, 0.0414, 0.8121], ["Br", "8e", 0.1757, 0.6729, 0.943]], "relaxed_in": "r²SCAN+rVV10", "starting_structure": "a guess, made by putting other elements into another crystal's structure, and relaxing or resizing it with learned potentials"}, "ground_state": {"method": "r²SCAN+rVV10", "program": "dft", "energy_above_hull_meV_per_atom": 0, "magnetic_order": "none"}, "notes_on_the_results": {"notes": ["Every transition is moved up by 0.77 eV, which makes the least direct gap 5.78 eV, as in HSE06. That is also its band gap.", "The transition across r²SCAN+rVV10's least direct gap, at Γ, is forbidden or nearly so: its Kane energy 2|p|²/m is under 0.01 eV. The first transition at that point whose mean Kane energy is 1 eV or more lies 0.42 eV higher.", "Direct absorption that is under 1 per μm, but can still matter in a thick piece, begins at the least direct gap of 5.78 eV.", "Some polarisation reaches 1 per μm at 6.13 eV, and at 6.27 eV all of them do, a spread of 0.14 eV. By axis, it is first reached at 6.18 eV along a, 6.27 eV along b and 6.13 eV along c.", "Up to 13 eV, the mean ε₂, smoothed by 0.1 eV, has a peak of 6.1 at 7.7 eV."]}, "run_times": {"this_property": ["HSE06 single point with band energies (24 atoms, 12 k-points, bands at 6 k-points): 53 s on 32 vCPUs (Intel Xeon).", "r²SCAN+rVV10 single point with independent-particle optics (24 atoms, 24 k-points, 12-point k-mesh for the optics, 227 bands, k·p interpolation between the k-points): 3.0 min on 4 vCPUs (Intel Xeon).", "r²SCAN+rVV10 single point with independent-particle optics (24 atoms, 24 k-points, 1 k-point for the optics, 90 empty bands): 70 s on 4 vCPUs (Intel Xeon).", "Together these used 45 vCPU-minutes."]}}